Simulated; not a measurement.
{"formula": "Tl3La3HfS8", "space_group": "R-3m", "property": "band gap", "method": {"name": "HSE06, without phonons or spin–orbit coupling, but for the values that name the coupling", "program": "dft", "known_error": "In our tests on 150 semiconductors to which it gave 1 to 4 eV, HSE06 missed the measured gap by 0.3 eV on average, and was up to about 1 eV too narrow in ionic ones."}, "notes": ["The change that spin–orbit coupling makes to the gap is from HSE06 made self-consistent with it.", "Coordinates of k are in the reciprocal axes of the conventional cell."], "structure": {"cell": {"a": 8.256, "c": 22.275}, "sites": [["Tl", "9d", 0.5, 0, 0.5], ["La", "9e", 0.5, 0, 0], ["Hf", "3a", 0, 0, 0], ["S", "6c", 0, 0, 0.2633], ["S", "18h", 0.15, 0.85, 0.0649]], "relaxed_in": "r²SCAN+rVV10", "starting_structure": "a calculated one from the Alexandria database"}, "values": {"band_gap_eV": 1.93, "gap_type": "direct", "valence_top_at": "zone-boundary point k = (0, 0, 1.5)", "conduction_bottom_at": "zone-boundary point k = (0, 0, 1.5)", "least_direct_gap_eV": 1.93, "band_gap_with_spin_orbit_eV": 1.9, "least_direct_gap_with_spin_orbit_eV": 1.9}, "ground_state": {"method": "r²SCAN+rVV10", "program": "dft", "energy_above_hull_meV_per_atom": 63, "band_gap_eV": 1.58, "band_gap_with_spin_orbit_eV": 1.56, "magnetic_order": "none"}, "run_times": {"this_property": ["HSE06 single point with band energies (15 atoms, 25 k-points, bands at 2 k-points): 30 s on 16 vCPUs (Intel Xeon).", "HSE06 single point (15 atoms, 2×2×2 k-mesh): 11 s on 16 vCPUs (Intel Xeon).", "HSE06+SOC single point (15 atoms, 2×2×2 k-mesh): 42 s on 16 vCPUs (Intel Xeon).", "Together these used 22 vCPU-minutes."]}}